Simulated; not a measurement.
{"formula": "ScGa", "space_group": "Cmcm", "property": "surface energy and work function", "of": {"face": "(1 1 0)", "termination": "Sc, with Ga at 1.06 Å beneath it as cut"}, "method": {"name": "r²SCAN on a slab", "program": "dft", "known_error": "In our r²SCAN tests on four faces of Fe and Ni, work functions were 0.25 to 1.0 eV too low, and Fe's mean surface energy matched measurement; other magnets' are untested."}, "notes": ["The slab was started in the crystal's magnetic order, and no other was tried at the face.", "The surface stress is rough: in our test on one face of a metal, it went from 0.8 to 1.9 N/m with the mesh and the thickness.", "The cut breaks 28.3 Sc–Ga (2.86 to 3.00 Å) and 18.9 Sc–Sc (3.41 to 3.61 Å) bonds per nm², for the two new faces together.", "The slab is bare and stoichiometric. A learned potential (PET-OMat) chose its cut and starting positions, from which r²SCAN relaxed it. A reconstruction may have been missed, and no other thickness was tried."], "caution": "The crystal's structure or ground state is in some doubt; see the notes after the results.", "values": {"surface_energy_J_per_m2": 1.71, "work_function_eV": 2.67, "tensile_surface_stress_averaged_over_directions_N_per_m": -0.5, "outer_atoms_move_out_from_slab_middle_A": {"Sc": -0.35}}, "structure": {"cell": {"a": 4.039, "b": 10.174, "c": 3.876}, "sites": [["Sc", "4c", 0, 0.1381, 0.25], ["Ga", "4c", 0, 0.4199, 0.25]], "relaxed_in": "r²SCAN", "starting_structure": "a measured one from the Crystallography Open Database", "slab": {"atoms": 12, "thickness_A": 11.3, "surface_cell": {"a": 3.88, "b": 5.47, "gamma": 90.0}}}, "ground_state": {"method": "r²SCAN", "program": "dft", "energy_above_hull_meV_per_atom": 0, "magnetic_order": "ferromagnetic", "kind_of_order_is_decided_in_this_method": false}, "notes_on_the_results": {"notes": ["Another cut of this face gives 1.69 J/m².", "The remaining notes are on the crystal's structure and ground state.", "Learned potentials relaxed some other structures of this formula and put them higher, and DFT didn't calculate them, so one may still be lower.", "The magnetic order is undecided, since the lowest states are too close to rank with confidence. DFT often gives a metal weak moments that the real one lacks, so this one's may not be real."]}, "run_times": {"this_property": ["The learned potential PET-OMat, first guess at the structure, which DFT may not use (4 atoms): 9 s on 4 vCPUs (AMD EPYC).", "The learned potential PET-OMat, screening and relaxations of candidate slabs, 3 runs (at most 96 atoms): from 18 s (1 face) to 72 s (13 faces) on 16 vCPUs (AMD EPYC), summing to 1.9 min.", "r²SCAN relaxation in a fixed cell, 6 runs (12 atoms, spin-polarised, cell with vacuum): from 20 s (90 k-points, 3 steps) to 47 s (70 k-points, 5 steps) on 16 vCPUs (AMD EPYC), summing to 3.6 min.", "r²SCAN single point, 7 runs: from 14 s (12 atoms, 140 k-points, cell with vacuum) to 39 s (12 atoms, 196 k-points, spin-polarised, cell with vacuum) on 16 vCPUs (AMD EPYC), summing to 3.1 min.", "r²SCAN single point, 2 runs (4 atoms): 18 s (3,332 k-points) and 23 s (2,520 k-points) on 4 vCPUs (AMD EPYC).", "Together these used 2.3 vCPU-hours.", "These runs were for 4 cuts of its faces together."]}}